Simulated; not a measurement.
{"formula": "Y2FeB6", "space_group": "Pbam", "property": "Bader charges", "method": {"name": "r²SCAN, with Bader's analysis of the density", "program": "our DFT code", "known_error": "In our tests on over 100 crystals, our DFT code's and VASP's mean charges of an element differed by 0.01 e in the median, and by about 0.3 e at most, in perchlorates, where our DFT code's match a calculation with all the electrons."}, "notes": ["Sites are numbered by element in the order of the structure's list, and are given only where an element's atoms differ by 0.05 e or more.", "A Bader charge is not an oxidation state: in a salt it's usually smaller, and in an alloy it also counts how the atoms share the space.", "Our own script averages the atoms' charges, and gives any maximum of the density on a bond between two like atoms of a non-metal or metalloid to those atoms.", "Electrons between the atoms, as in an electride, count as an atom's unless the density has a maximum there.", "The remaining notes are on the crystal's structure and ground state.", "r²SCAN puts the magnetic metals Cr, Fe and Co too low in energy beside many of their compounds, so one that has been made can seem unstable, most of all where that element is among its competing phases."], "values": {"mean_charges_e": {"Y": 1.73, "Fe": 0.34, "B": -0.63}, "charges_of_unlike_sites_e": {"Y1": 1.66, "Y2": 1.8, "B1": -0.63, "B2": -0.56, "B3": -0.89, "B4": -0.53, "B5": -0.62, "B6": -0.57}, "mean_basin_volumes_Å3": {"Y": 12.4, "Fe": 10.9, "B": 9.5}}, "structure": {"cell": {"a": 9.106, "b": 11.454, "c": 3.554}, "sites": [["Y", "4g", 0.0566, 0.1288, 0], ["Y", "4g", 0.175, 0.4143, 0], ["Fe", "4g", 0.1386, 0.6791, 0], ["B", "4h", 0.0128, 0.2881, 0.5], ["B", "4h", 0.0545, 0.5685, 0.5], ["B", "4h", 0.1128, 0.9689, 0.5], ["B", "4h", 0.1333, 0.8133, 0.5], ["B", "4h", 0.211, 0.2328, 0.5], ["B", "4h", 0.2454, 0.5815, 0.5]], "relaxed_in": "r²SCAN", "starting_structure": "a calculated one from the Open Quantum Materials Database"}, "ground_state": {"method": "r²SCAN", "program": "our DFT code", "energy_above_hull_meV_per_atom": 8, "magnetic_order": "none"}, "run_times": {"this_property": ["Our DFT code, r²SCAN single point with Bader charges (36 atoms, 240 k-points): 27 s on 16 vCPUs (AMD EPYC)."]}}